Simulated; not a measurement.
{"formula": "Mg16Al12Si", "space_group": "Cm", "property": "relaxed structure and formation energy", "method": {"name": "r²SCAN", "program": "dft", "known_error": "On alloys and other crystals with few anions or none in our tests, it missed measured formation enthalpies by 0.05 eV per atom and volumes by 1.5% on average. Its competing phases and elements may have used any of our builds. Put on one zero, their energies agreed within 0.13 meV per atom in nine of ten, but about one magnetic run in fifty ended in another state."}, "notes": ["A learned potential took the relaxation's first steps, and DFT finished it. No distortion of lower symmetry was looked for, except any that an order of spins or orbitals brings, so the crystal may be unstable against one.", "The hull is built from a list of measured and predicted phases of these elements, in the same method. Most of those were relaxed by a learned potential and then loosely by DFT, which in a few left the potential's cell as it was.", "The states at the Fermi level are averaged over about 0.1 eV.", "A label such as Mg1 counts that element's sites, in the structure's order.", "The formation energy is relative to hcp Mg, fcc Al and diamond Si."], "values": {"formation_energy_eV_per_atom": 0.0, "energy_above_hull_meV_per_atom": 36, "cohesive_energy_eV_per_atom": 2.59, "band_gap_eV": 0.0, "states_at_fermi_level_per_eV_per_atom": 0.37, "unenhanced_sommerfeld_coefficient_mJ_per_K2_per_mol_of_atoms": 0.87, "density_g_per_cm3": 2.18, "volume_Å3_per_atom": 19.5, "magnetic_order": "none", "dimensions_of_bonding": 3, "is_polar": true, "nearest_neighbours_Å": {"Al–Si": 2.65, "Al–Al": 2.66, "Mg–Al": 2.83, "Mg–Si": 2.86, "Mg–Mg": 3.01}, "neighbours": {"Mg1": "1 Si at 2.98 Å, 6 Mg (4 at 3.01 to 3.13 and 2 at 3.55 Å) and 9 Al at 3.04 to 3.52 Å", "Mg2": "12 Al at 3.12 to 3.19 Å and 4 Mg (1 at 3.13, 2 at 3.17 and 1 at 3.22 Å)", "Mg3": "5 Al (1 at 2.94, 2 at 2.95 and 2 at 3.10 Å) and 7 Mg at 3.02 to 3.13 Å", "Mg4": "6 Al (2 at 2.99, 2 at 3.14 and 2 at 3.26 Å), 5 Mg (2 at 3.06 and 3 at 3.22 Å) and 1 Si at 3.08 Å", "Mg5": "5 Al at 2.87 to 3.25 Å, 7 Mg at 3.03 to 3.22 Å and 1 Si at 3.08 Å", "Mg6": "5 Al at 2.84 to 3.07 Å, 7 Mg at 3.03 to 3.57 Å and 1 Si at 3.21 Å", "Mg7": "5 Al at 2.87 to 3.06 Å and 8 Mg at 3.05 to 3.55 Å", "Mg8": "7 Mg at 3.03 to 3.63 Å and 9 Al at 3.08 to 3.48 Å", "Mg9": "5 Al at 2.83 to 3.16 Å, 1 Si at 2.86 Å and 7 Mg at 3.01 to 3.43 Å", "Mg10": "5 Al at 2.86 to 3.24 Å and 8 Mg (7 at 3.05 to 3.22 and 1 at 3.63 Å)", "Al1 and Al6": "3 Al at 2.68 to 2.74 Å and 8 Mg at 2.84 to 3.41 Å", "Al2": "1 Si at 2.65 Å, 3 Al (1 at 2.68 and 2 at 2.74 Å) and 8 Mg at 2.92 to 3.46 Å", "Al3, Al4 and Al7": "3 Al at 2.66 to 2.75 Å and 9 Mg at 2.83 to 3.52 Å [distorted icosahedron]", "Al5": "3 Al (1 at 2.67, 1 at 2.71 and 1 at 2.74 Å), 1 Si at 2.70 Å and 7 Mg at 2.87 to 3.18 Å", "Si": "3 Al (1 at 2.65 and 2 at 2.70 Å) and 8 Mg at 2.86 to 3.21 Å"}, "lowest_mixture_of_other_formulas": [{"formula": "Mg3Al2", "space_group": "P4_132", "share_of_atoms": 0.69, "formation_energy_eV_per_atom": -0.018, "structure_is_from": "OQMD"}, {"formula": "MgAl2", "space_group": "P6_3/mmc", "share_of_atoms": 0.207, "formation_energy_eV_per_atom": -0.012, "structure_is_from": "the Materials Project"}, {"formula": "Mg2Si", "space_group": "Fm-3m", "share_of_atoms": 0.103, "formation_energy_eV_per_atom": -0.204, "structure_is_from": "the Materials Project"}], "energy_above_that_mixture_meV_per_atom": 36}, "structure": {"cell": {"a": 10.401, "b": 14.545, "c": 9.001, "beta": 123.87}, "sites": [["Mg", "2a", 0, 0, 0], ["Mg", "2a", 0.0042, 0, 0.3508], ["Mg", "2a", 0.3151, 0, 0.0577], ["Mg", "2a", 0.3637, 0, 0.678], ["Mg", "4b", 0.0187, 0.3118, 0.6637], ["Mg", "4b", 0.0448, 0.3678, 0.357], ["Mg", "4b", 0.203, 0.2026, 0.0283], ["Mg", "4b", 0.3306, 0.3231, 0.3589], ["Mg", "4b", 0.3487, 0.3396, 0.7502], ["Mg", "4b", 0.4483, 0.1531, 0.9504], ["Al", "2a", 0.6436, 0, 0.1824], ["Al", "2a", 0.8223, 0, 0.5405], ["Al", "4b", 0.0976, 0.0934, 0.715], ["Al", "4b", 0.1843, 0.1865, 0.5301], ["Al", "4b", 0.2338, 0.4068, 0.991], ["Al", "4b", 0.2668, 0.0921, 0.3333], ["Al", "4b", 0.4988, 0.3128, 0.1625], ["Si", "2a", 0.6685, 0, 0.6965]], "relaxed_in": "r²SCAN", "before_relaxation": {"source": "a calculated one from the Alexandria database", "space_group": "Cm", "cell": {"a": 10.461, "b": 14.758, "c": 9.006, "beta": 123.97}, "sites": [["Mg", "2a", 0, 0, 0], ["Mg", "2a", 0.0069, 0, 0.355], ["Mg", "2a", 0.3164, 0, 0.0601], ["Mg", "2a", 0.3663, 0, 0.6839], ["Mg", "4b", 0.0186, 0.3106, 0.664], ["Mg", "4b", 0.045, 0.3678, 0.3583], ["Mg", "4b", 0.2055, 0.2028, 0.0314], ["Mg", "4b", 0.3317, 0.3246, 0.359], ["Mg", "4b", 0.3489, 0.3395, 0.7533], ["Mg", "4b", 0.4482, 0.1536, 0.9515], ["Al", "2a", 0.6418, 0, 0.1807], ["Al", "2a", 0.8247, 0, 0.5431], ["Al", "4b", 0.0993, 0.0928, 0.7174], ["Al", "4b", 0.1839, 0.1867, 0.5318], ["Al", "4b", 0.2347, 0.4062, 0.9926], ["Al", "4b", 0.2677, 0.0918, 0.3363], ["Al", "4b", 0.4999, 0.3122, 0.164], ["Si", "2a", 0.6649, 0, 0.6936]]}}, "notes_on_the_results": {"notes": ["Another structure of this formula, one from the Materials Project in space group R3m, lies 9 meV per atom above the crystal.", "No moments survive from a start with parallel spins."]}, "run_times": {"relaxation_and_ground_state": ["The learned potential PET-MAD, first guess at the structure, which DFT may not use (29 atoms): 12 s on 4 vCPUs (Intel Xeon).", "r²SCAN single point, 4 runs (29 atoms): from 8 s (4×4×4 k-mesh, light settings) to 29 s (180 k-points) on 16 vCPUs (AMD EPYC), summing to 74 s.", "r²SCAN relaxation, 2 runs (29 atoms, 5 steps): 22 s (72 k-points) and 42 s (180 k-points) on 16 vCPUs (AMD EPYC).", "r²SCAN single point with band energies (29 atoms, 90 k-points, bands at 149 k-points): 38 s on 16 vCPUs (AMD EPYC).", "Together these used 48 vCPU-minutes."]}}